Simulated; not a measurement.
{"formula": "Bi3MnSe6", "space_group": "R3", "property": "electric field gradients and quadrupole couplings", "method": {"name": "r²SCAN+rVV10", "program": "dft", "known_error": "In our tests on 74 crystals, none a known magnet or with a U, 83 quadrupole couplings lay typically 10% from the measured ones, but small ones can be far off, and in four salts with nearly degenerate d orbitals Fe's Mössbauer splittings were mostly 1.6 to 3 times too large."}, "notes": ["The gradients are for atoms at rest. Vzz is the tensor's principal value of largest size. A coupling is the size of eQVzz/h, for the isotope's tabulated quadrupole moment Q (Stone, IAEA, INDC(NDS)-0833, 2021, and for Bi arXiv:2503.19488). A site's number counts its element's sites in the structure's order. The gradients are calculated with harder PAW data than usual, which can change the gradients at elements other than Bi by about a tenth.", "Spin–orbit coupling is left out, which can move the gradients at and beside Bi. In our tests it moved some heavy elements' by next to nothing, and Bi's in Bi₂Se₃ by over half.", "The gradients are those of the magnetic state, whose order, uneven filling of the orbitals or slight distortion can give a site a gradient or an asymmetry that the structure's symmetry forbids. Where it makes a site's atoms differ, the largest is given. An NQR line leaves out the hyperfine field of that order, which would split it.", "The remaining notes are on the crystal's structure and ground state.", "Without a U, r²SCAN+rVV10 can turn an insulating sulfide or selenide with moments into a metal, as r²SCAN did GaV₄S₈ in our tests, though most such metals had no gap in HSE06 either.", "r²SCAN+rVV10 can give a metal moments that are too large, or that the real one lacks, and can choose the wrong order."], "caution": "Some of these results are doubtful; see the notes after them.", "values": {"sites": {"Bi1": {"Vzz_1e21_V_per_m2": -2.76, "asymmetry": 0.0, "Vzz_axis": "along c", "isotope": "209Bi", "quadrupole_coupling_size_MHz": 28.2, "highest_NQR_line_MHz": 4.7}, "Bi2": {"Vzz_1e21_V_per_m2": 1.55, "asymmetry": 0.0, "Vzz_axis": "along c", "isotope": "209Bi", "quadrupole_coupling_size_MHz": 15.8, "highest_NQR_line_MHz": 2.63}, "Bi3": {"Vzz_1e21_V_per_m2": 4.16, "asymmetry": 0.0, "Vzz_axis": "along c", "isotope": "209Bi", "quadrupole_coupling_size_MHz": 42.5, "highest_NQR_line_MHz": 7.08}, "Mn": {"Vzz_1e21_V_per_m2": 0.04}, "Se1": {"Vzz_1e21_V_per_m2": -14.4, "asymmetry": 0.14}, "Se2": {"Vzz_1e21_V_per_m2": -14.5, "asymmetry": 0.64}}}, "structure": {"cell": {"a": 7.137, "c": 18.988}, "sites": [["Bi", "3a", 0, 0, 0], ["Bi", "3a", 0, 0, 0.1991], ["Bi", "3a", 0, 0, 0.4889], ["Mn", "3a", 0, 0, 0.6903], ["Se", "9b", 0.006, 0.3813, 0.4286], ["Se", "9b", 0.0608, 0.6859, 0.2692]], "relaxed_in": "r²SCAN+rVV10", "starting_structure": "a calculated one from the Alexandria database"}, "ground_state": {"method": "r²SCAN+rVV10", "program": "dft", "energy_above_hull_meV_per_atom": 100, "magnetic_order": "ferromagnetic"}, "notes_on_the_results": {"notes": ["By Löwdin's projections, Bi1's p orbital along the axis of Vzz holds 0.77 electrons, and the two across it 0.76 each on average; Bi2's p orbital along the axis of Vzz holds 0.77 electrons, and the two across it 0.77 each on average; Bi3's p orbital along the axis of Vzz holds 0.74 electrons, and the two across it 0.76 each on average. These counts move charge from anions to cations, so they compare only between sites with like neighbours, and to about 0.03 electron. In our tests an imbalance of under 0.2 electron followed the gradient poorly.", "At Mn, Se1 and Se2, a coarser mesh of k-points may change the gradient by up to a quarter, or by 0.04 × 10²¹ V/m² where it is small.", "At Mn the asymmetry comes out as 0.00, and 55Mn's coupling and highest NQR line as 0.288 and 0.086 MHz. Only Vzz is given as a value, and it shows only that the gradient is near zero, since in a metal so small a one may be mostly the k-mesh's noise.", "The remaining notes are on the crystal's structure and ground state.", "The Mn ions lie on a symmetry axis and, by a rough count from the net moment, may have their d level partly filled. Uniform strains that split it led to no clearly lower state, but no run started from a Jahn–Teller distortion that alternates from ion to ion. So r²SCAN+rVV10 could have missed a gap that needs such a distortion, or an order of the orbitals or charges."]}, "run_times": {"this_property": ["r²SCAN+rVV10 single point with electric field gradients, 2 runs (10 atoms, spin-polarised, 800 eV cutoff): 4.2 min (9×9×9 k-mesh) and 17 min (12×12×12 k-mesh) on 16 vCPUs (AMD EPYC).", "r²SCAN+rVV10 single point (10 atoms, 400 k-points, spin-polarised): 85 s on 16 vCPUs (AMD EPYC).", "Together these used 6.1 vCPU-hours."]}}